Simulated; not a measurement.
{"formula": "Ga2Te5", "space_group": "Cmc2_1", "property": "point defect", "of": {"defect": "As on Te's site", "site": ["Te", "4a", 0, 0.239, 0.2692]}, "method": {"name": "HSE06 supercell at one k-point, with the atoms held where r²SCAN+rVV10 left them after a search in PBEsol, and corrected for its size", "program": "VASP 6.6.1, with our DFT code for the band gap and the permittivities, and pydefect 0.10.1 for the correction"}, "notes": ["Charges from +1 to −1 were calculated, in a supercell of 56 atoms whose images lie 10.2 Å apart. There, at one mean-value k-point, away from Γ, VASP relaxed eleven defect structures with PBEsol, and then, with r²SCAN+rVV10, the best at each charge that the defect held. A relaxation stops, often at its first step in the second functional, once it is predicted to gain under 4 meV more in the first or 8 meV in the second, and that gain is counted. One that runs out of steps may have up to 50 meV left. The size correction (after Kumagai and Oba) uses a static permittivity of 13 to 92 by axis. Of three sites it is on the one that is lowest at a charge of −1, by 0.01 and 0.11 eV in PBEsol. Its other charges were started only there, and on another site its levels may differ. Of the five sites that Te has, only three were calculated.", "Only the nearest neighbours are listed, so longer bonds may be left out.", "The remaining notes are on the crystal's structure and ground state.", "Without spin–orbit coupling, a narrow gap in r²SCAN+rVV10 of a compound of Sb, Te, Hg or Tl can be too wide as well as too narrow."], "caution": "Some of these results are doubtful; see the notes after them.", "structure": {"cell": {"a": 4.163, "b": 16.073, "c": 13.551}, "sites": [["Ga", "4a", 0, 0.0042, 0], ["Ga", "4a", 0, 0.3868, 0.343], ["Te", "4a", 0, 0.014, 0.802], ["Te", "4a", 0, 0.1442, 0.5707], ["Te", "4a", 0, 0.239, 0.2692], ["Te", "4a", 0, 0.3083, 0.9193], ["Te", "4a", 0, 0.3969, 0.5416]], "relaxed_in": "r²SCAN+rVV10", "starting_structure": "a guess, made by putting other elements into another crystal's structure, and relaxing or resizing it with learned potentials"}, "values": {"host_band_gap_eV": 1.24, "stable_charges": [1, -1], "further_charges_may_be_stable": true, "transition_levels": [{"charges": "+1/-1", "above_valence_band_eV": 0.15, "below_conduction_band_eV": 1.09}]}, "ground_state": {"method": "r²SCAN+rVV10", "program": "our DFT code", "energy_above_hull_meV_per_atom": 8, "magnetic_order": "none"}, "notes_on_the_results": {"notes": ["VASP then ran HSE06 on three of the defect's structures and on the perfect cell, with the atoms held. Those are the states that were stable in r²SCAN or might become so, and the hybrid hasn't tested any other charge. The valence-band top is the perfect cell's highest level, moved by r²SCAN's step from its k-point to the true top, and the gap of 1.2 eV is HSE06's by our DFT code. These values leave out spin–orbit coupling, which narrows the ground state's gap by 0.06 eV.", "As the Fermi level rises through the gap, the defect's charge goes from +1 to −1. (+1/−1) lies 0.15 eV above the valence-band top and 1.09 eV below the conduction-band bottom. It takes more than one electron at once (negative U), and there the charge 0 lies 0.14 eV higher by a hydrogen-like estimate.", "Counting from the valence-band top, the study from r²SCAN+rVV10's energies, in the same gap, has (0/−1) shallow, about 0.011 eV from the valence-band top by a hydrogen-like model.", "At a charge of −1, it has 1 Ga at 2.43 Å and 2 Te at 2.70 Å, where Te had 1 Ga at 2.58 Å and 2 Te at 3.01 Å. At a charge of +1, it has 1 Ga at 2.45 Å and 2 Te at 2.74 to 2.77 Å, where Te had 1 Ga at 2.58 Å and 2 Te at 3.01 Å (of which 1 Te is now 3.79 Å away), and lies 0.8 Å off the site.", "In HSE06 some of the charge is in a band at a charge of 0, so that state is left out.", "At a charge of +1 at least one starting structure didn't settle, or rearranged the whole cell, and is left out.", "A charge of 0 came out stable in r²SCAN, and here its energy is only an estimate, so the level that skips it may be false.", "The remaining notes are on the crystal's structure and ground state.", "The crystal lies 8 meV per atom above another structure of this formula, one from the Materials Project in space group I4/m."], "on_the_method": {"known_error": "Only two deep acceptors' levels were checked, which were 0.06 and 0.13 eV deeper than measured."}}, "run_times": {"this_property": ["Our DFT code, r²SCAN single point, 2 runs (14 atoms): 18 s (24 k-points) and 36 s (96 k-points) on 4 vCPUs (AMD EPYC).", "Our DFT code, r²SCAN single point with band energies, 2 runs (14 atoms, 24 k-points): 16 s (bands at 34 k-points) and 19 s (bands at 52 k-points) on 16 vCPUs (AMD EPYC).", "Our DFT code, HSE06 single point with band energies (14 atoms, 40 k-points, bands at 5 k-points): 3.9 min on 32 vCPUs (AMD EPYC).", "Our DFT code, r²SCAN single point with band energies (14 atoms, 81 k-points, bands at 4 k-points): 33 s on 4 vCPUs (AMD EPYC).", "Our DFT code, r²SCAN DFPT Γ-point phonons, permittivity and Born charges with their ground state (14 atoms, 81 k-points, 144-point k-mesh for the density and further k-points of its own for the field's response): 4.2 min on 16 vCPUs (AMD EPYC).", "pydefect, finite-size charge corrections, 12 runs: 2 to 4 s each on 4 vCPUs, summing to 42 s.", "Its runs, timed or not, include those on the perfect crystal, and the semilocal search for the defect's structures."]}}